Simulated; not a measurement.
{"formula": "RuRh2Pd", "space_group": "R-3m", "property": "relaxed structure and formation energy", "method": {"name": "r²SCAN", "program": "dft", "known_error": "On alloys and other crystals with few anions or none in our tests, it missed measured formation enthalpies by 0.05 eV per atom and volumes by 1.5% on average. Its competing phases and elements may have used any of our builds. Put on one zero, their energies agreed within 0.13 meV per atom in nine of ten, but about one magnetic run in fifty ended in another state."}, "notes": ["A learned potential took the relaxation's first steps, and DFT finished it. No distortion of lower symmetry was looked for, except any that an order of spins or orbitals brings, so the crystal may be unstable against one.", "The hull is built from a list of measured and predicted phases of these elements, in the same method. Most of those were relaxed by a learned potential and then loosely by DFT, which in a few left the potential's cell as it was.", "In our tests the cohesive energies of 22 transition metals missed by 0.4 eV per atom on average, and a compound carries its elements' errors in proportion.", "The states at the Fermi level are averaged over about 0.1 eV.", "The formation energy is relative to hcp Ru, fcc Rh and fcc Pd (ferromagnetic in r²SCAN, unlike the real metal; the moments lower that metal by about 10 meV per Pd atom).", "Our list of phases has no other structure of this formula, so none was compared."], "structure": {"cell": {"a": 2.699, "c": 26.546}, "sites": [["Ru", "3a", 0, 0, 0], ["Rh", "6c", 0, 0, 0.2533], ["Pd", "3b", 0, 0, 0.5]], "relaxed_in": "r²SCAN", "before_relaxation": {"source": "a calculated one from the Alexandria database", "space_group": "R-3m", "cell": {"a": 2.723, "c": 26.859}, "sites": [["Ru", "3a", 0, 0, 0], ["Rh", "6c", 0, 0, 0.253], ["Pd", "3b", 0, 0, 0.5]]}}, "values": {"formation_energy_eV_per_atom": 0.023, "energy_above_hull_meV_per_atom": 28, "cohesive_energy_eV_per_atom": 5.3, "band_gap_eV": 0.0, "states_at_fermi_level_per_eV_per_atom": 0.94, "unenhanced_sommerfeld_coefficient_mJ_per_K2_per_mol_of_atoms": 2.22, "density_g_per_cm3": 12.3, "volume_Å3_per_atom": 13.95, "magnetic_order": "none", "dimensions_of_bonding": 3, "is_polar": false, "nearest_neighbours_Å": {"Ru–Rh": 2.64, "Pd–Pd": 2.7}, "neighbours": {"Ru": "6 Rh at 2.64 Å and 6 Ru at 2.70 Å [cuboctahedron]", "Rh": "3 Ru at 2.64 Å, 6 Rh at 2.70 Å and 3 Pd at 2.78 Å [cuboctahedron]", "Pd": "6 Pd at 2.70 Å and 6 Rh at 2.78 Å [cuboctahedron]"}, "lowest_mixture_of_other_formulas": [{"formula": "RuRh", "space_group": "P-3m1", "share_of_atoms": 0.429, "formation_energy_eV_per_atom": -0.008, "structure_is_from": "Alexandria"}, {"formula": "RuRh8", "space_group": "I4/mmm", "share_of_atoms": 0.321, "formation_energy_eV_per_atom": -0.002, "structure_is_from": "Alexandria"}, {"formula": "Pd", "share_of_atoms": 0.25}], "energy_above_that_mixture_meV_per_atom": 28}, "notes_on_the_results": {"notes": ["No lower state came from starting with parallel or opposed spins."]}, "run_times": {"relaxation_and_ground_state": ["The learned potential PET-MAD, first guess at the structure, which DFT may not use (4 atoms): 11 s on 4 vCPUs (Intel Xeon).", "r²SCAN single point, 11 runs: from 5 s (4 atoms, 675 k-points, light settings) to 12 s (8 atoms, 361 k-points, spin-polarised, light settings) on 4 vCPUs (AMD EPYC), summing to 86 s.", "r²SCAN single point, 4 runs (8 atoms, 392 k-points, spin-polarised, light settings): 8 to 12 s each on 16 vCPUs (AMD EPYC), summing to 41 s.", "r²SCAN relaxation (4 atoms, 784 k-points, 4 steps): 9 s on 4 vCPUs (AMD EPYC).", "r²SCAN relaxation (4 atoms, 4,563 k-points, 5 steps): 10 s on 16 vCPUs (AMD EPYC).", "r²SCAN single point with band energies (4 atoms, 1,024 k-points, bands at 338 k-points): 10 s on 4 vCPUs (AMD EPYC).", "Together these used 21 vCPU-minutes."]}}